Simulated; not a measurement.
{"formula": "La2RhAu3", "space_group": "Pmm2", "property": "orbital make-up of the electronic states", "method": {"name": "r²SCAN, with Löwdin's projections of the states", "program": "our DFT code", "known_error": "In our tests on 61 crystals, our DFT code and VASP agreed within 0.05 eV on a centre and 1 point on a share nine times in ten, but another choice of orbitals often changes a share by 10 to 60% of itself, and typically moves a centre by 0.1 eV, or by 0.3 for an early metal's d and 0.7 for a metal's p."}, "notes": ["Our DFT code projects the states on free atoms' orbitals, made orthogonal by Löwdin's method, and our own script averages over energy, so counts and shares are approximate.", "A shell's centre is the mean energy of the middle 80% of its filled states, over all its element's atoms, and its marks are the means around their 10% and 90% points. Its count includes its share of the bonds, so a formally empty shell has one too.", "Energies are from the Fermi level, and states are counted down to −12 eV, or −17 for La 5d. A shell may have gaps between its marks, so its centre is a mean and needn't be a level. Weight in a distant band can pull a mark far out, and the centre too.", "Densities of states are of both spins, and are converged to about 5%, except beside narrow peaks and in dips. Those at the Fermi level are averaged over about 0.1 eV, so beside a steep edge they take in its tail.", "The rest of the states lies in shells that aren't named, such as most elements' outer s, or in no orbital, as between the atoms. Most metals' empty p shells aren't projected on, so their neighbours' counts and shares take in part of that weight.", "The d shell of La is wide enough to take in part of the neighbours' states, so its weight in the filled states and at the Fermi level can be too high.", "The f shell of La is empty in the free atom, so its count is mixed in from other states, and its weight in the filled states and at the Fermi level depends much on the projection.", "These states are calculated without spin–orbit coupling, which would split Au 5d."], "structure": {"cell": {"a": 3.876, "b": 5.009, "c": 7.487}, "sites": [["La", "1a", 0, 0, 0], ["La", "1b", 0, 0.5, 0.4739], ["Rh", "1c", 0.5, 0, 0.2638], ["Au", "1c", 0.5, 0, 0.6308], ["Au", "1d", 0.5, 0.5, 0.1623], ["Au", "1d", 0.5, 0.5, 0.799]], "relaxed_in": "r²SCAN", "starting_structure": "a calculated one from the Alexandria database"}, "values": {"filled_shells": {"La 5d": {"electrons_per_atom": 2.1, "centre_eV": -2.79, "lower_mark_eV": -5.7, "upper_mark_eV": -0.4}, "La 4f": {"electrons_per_atom": 0.2, "centre_eV": -2.32, "lower_mark_eV": -5.2, "upper_mark_eV": -0.4}, "Rh 4d": {"electrons_per_atom": 8.4, "centre_eV": -2.0, "lower_mark_eV": -4.3, "upper_mark_eV": -1.0}, "Au 5d": {"electrons_per_atom": 9.6, "centre_eV": -4.79, "lower_mark_eV": -5.9, "upper_mark_eV": -3.3}}, "states_at_the_fermi_level_per_eV_per_atom": 0.54, "mean_states_per_eV_per_atom_in_ranges_from_the_fermi_level": {"−1.5 to 0 eV": 0.6, "−0.3 to 0 eV": 0.45, "0 to 0.3 eV": 0.67, "0 to 1.5 eV": 0.74}, "shares_at_the_fermi_level_percent": {"La 5d": 46, "Rh 4d": 14, "Au 5d": 7, "La 4f": 5, "the rest": 29}, "states_at_the_fermi_level_per_eV_per_atom_of_its_element": {"La 5d": 0.75, "La 4f": 0.077, "Rh 4d": 0.45, "Au 5d": 0.073}}, "ground_state": {"method": "r²SCAN", "program": "our DFT code", "energy_above_hull_meV_per_atom": 56, "magnetic_order": "none"}, "notes_on_the_results": {"notes": ["Within 1.5 eV of the Fermi level the density of states, per eV and atom and averaged over about 0.1 eV, is highest (1.27) at the upper end of that range. Within 1.5 eV of the Fermi level it is lowest (0.36) at −0.45 eV."]}, "run_times": {"this_property": ["Our DFT code, r²SCAN single point with density of states (6 atoms, 315 k-points, 1,989-point k-mesh for the density of states): 28 s on 16 vCPUs (AMD EPYC)."]}}